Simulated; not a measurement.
{"formula": "NaYSe2", "space_group": "R-3m", "property": "band gap", "method": {"name": "HSE06, without phonons or spin–orbit coupling, but for the values that name the coupling", "program": "dft", "known_error": "In our tests on 150 semiconductors to which it gave 1 to 4 eV, HSE06 missed the measured gap by 0.3 eV on average, and was up to about 1 eV too narrow in ionic ones."}, "notes": ["The change that spin–orbit coupling makes to the gap is from HSE06 made self-consistent with it.", "In our tests on 16 gaps under 4 eV, HSE06 with the coupling was 0.2 eV narrower than measured on average, and it can be 1 eV narrower in an ionic crystal.", "Coordinates of k are in the reciprocal axes of the conventional cell."], "structure": {"cell": {"a": 4.114, "c": 20.597}, "sites": [["Na", "3a", 0, 0, 0], ["Y", "3b", 0, 0, 0.5], ["Se", "6c", 0, 0, 0.2444]], "relaxed_in": "r²SCAN+rVV10", "starting_structure": "a calculated one from the Materials Project"}, "values": {"band_gap_eV": 2.68, "gap_type": "indirect", "valence_top_at": "Γ", "conduction_bottom_at": "zone-boundary point k = (0, 0.5, 1)", "least_direct_gap_eV": 3.74, "least_direct_gap_at": "zone-boundary point k = (0, 0.5, 1)", "band_gap_with_spin_orbit_eV": 2.53, "least_direct_gap_with_spin_orbit_eV": 3.62}, "ground_state": {"method": "r²SCAN+rVV10", "program": "dft", "energy_above_hull_meV_per_atom": 0, "band_gap_eV": 2.22, "magnetic_order": "none"}, "run_times": {"this_property": ["HSE06 single point with band energies (4 atoms, 108 k-points, bands at 3 k-points): 9 s on 16 vCPUs (AMD EPYC).", "r²SCAN+SOC single point with band energies (4 atoms, 64 k-points, with a search for the band edges over many further k-points): 5 s on 16 vCPUs (AMD EPYC).", "HSE06+SOC single point (4 atoms, 108 k-points): 39 s on 16 vCPUs (Intel Xeon).", "r²SCAN single point, 2 runs (4 atoms): 5 s (108 k-points) and 6 s (400 k-points) on 4 vCPUs (AMD EPYC).", "r²SCAN single point with band energies, 2 runs (4 atoms, 108 k-points): 5 s (bands at 68 k-points) and 6 s (bands at 20 k-points) on 4 vCPUs (AMD EPYC).", "Together these used 16 vCPU-minutes."]}}